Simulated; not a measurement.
{"material": "P6₃/mcm Ti₅Si₃(10-10) on P2₁3 PtAl(100)", "family": "joints between two conductors", "design": {"substrate": "PtAl", "film": "Ti5Si3", "fit": 1}, "method": "One abrupt interface between two stoichiometric slabs in vacuum, at 0 K, with the film strained to the substrate. Indices are on the axes of each space group's standard setting. Each crystal was relaxed beforehand in r²SCAN+rVV10 in VASP. The learned potential PET-MAD ranked its faces and endings, and with D3 chose the arrangement, and but for magnetic metals and some other magnets set the film's thinning and inner displacements and each slab's far face, which DFT holds as they are. r²SCAN+rVV10 in our DFT code (PAW, 480 eV, dipole correction) relaxed up to 6 Å on each side of the interface, and the same atoms of each slab alone, for up to three pairs of endings. The values are those of the pair with the highest work of separation less the cost of its two cuts, which is the potential's less what the bare slabs gain in DFT.", "check_against_measurements": {"summary": "The works were compared with published values for 30 pairs. The 6 pairs of solid elements, whose values rest on estimated surface energies, were 0.27 J/m² off (root mean square), but the 24 of a metal on a carbide, nitride or boride, mostly measured as liquid drops and then raised by 28% (the median by which the solid metals' calculated surface energies exceed their liquids' measured surface tensions), were 1.3 J/m² too high on average, and their differences hardly beat predicting none (1.15 against 1.26 J/m²). The work functions of 41 faces, nearly all of elements, were 0.31 eV off, and 0.11 eV too low on average. Works between other compounds, and the distance, are unchecked. About a fifth of the library was added after this comparison: most of its magnets, ordered alloys and semimetals, every crystal of over 24 atoms, and those with Pr, Nd or a noble gas.", "properties": {"work of separation": {"bar": "missed, with an error in a change of 1.18 J/m², against a bar of 0.45 and 1.44 for predicting no change", "least_change_taken_as_resolved": "1.45 J/m²"}, "contact potential": {"bar": "missed, with an error in a change of 0.41 eV, against a bar of 0.30 and 0.82 for predicting no change", "least_change_taken_as_resolved": "0.45 eV"}}}, "warnings": ["Nothing tests how far the two crystals would react in time, or whether this interface could be grown. Other faces, endings or oxygen contents can give very different values."], "substrate": {"formula": "PtAl", "space_group": "P2_13", "lattice_lengths_A": [4.869, 4.869, 4.869], "face": "(100)", "cells_in_the_ending": 1, "outer_planes_before_relaxing": "PtAl, PtAl at 0.9 Å, PtAl at 2.4 Å", "on_the_relaxed_bare_face": "each element's outermost atom lies at a depth of 0.0 Å for Al and 0.0 Å for Pt", "bare_work_function_eV": 4.56}, "film": {"formula": "Ti5Si3", "space_group": "P6_3/mcm", "lattice_lengths_A": [7.44, 7.44, 5.104], "face": "(10-10)", "cells_in_the_ending": 1, "outer_planes_before_relaxing": "Ti₂, Ti₂ at 0.5 Å, Si₂ at 0.9 Å, Si₂ at 2.3 Å", "on_the_relaxed_bare_face": "each element's outermost atom lies at a depth of 0.0 Å for Ti and 0.8 Å for Si", "note": "The lattice lengths are the unstrained crystal's, and the bare levels the strained film's.", "bare_work_function_eV": 4.07}, "fit": "2 cells of Ti₅Si₃(10-10) on 3 of PtAl(100), with [0001] along [010], in 71.1 Å² and 124 atoms; the film is strained by −1.8% and −4.6% in the plane and +1.9% along its normal", "values": {"work_of_separation_J_per_m2": 3.69, "shortest_distance_across_A": 2.4, "contact_potential_eV": -0.49}, "standard_errors": {}, "definitions": {"work_of_separation_J_per_m2": "The energy to part the interface into two relaxed slabs, with the film still strained.", "shortest_distance_across_A": "The shortest distance between an atom of the substrate and one of the film.", "contact_potential_eV": "The film's work function less the substrate's, on the bare faces that join."}, "search": ["the learned potential PET-MAD, with D3's dispersion, relaxed 30 placings of 3 pairs of endings, and has a work of separation of 3.79 J/m² for this one", "PtAl ends, before relaxing and in one cell of its face, in PtAl, PtAl at 0.9 Å, PtAl at 2.4 Å", "Ti₅Si₃ ends, before relaxing and in one cell of its face, in Ti₂, Ti₂ at 0.5 Å, Si₂ at 0.9 Å, Si₂ at 2.3 Å"], "other_endings": ["in the same DFT with Ti₅Si₃ ending in Si₂, Ti₂ at 0.4 Å, Ti₂ at 0.9 Å, Ti₂Si₂ at 2.5 Å, which ranks 0.75 J/m² behind: contact potential +0.09 eV and work of separation 2.78 J/m², with a bare work function of 4.65 eV for Ti₅Si₃ and Si–Pt nearest across (its joined cell's furthest atom, of Pt, moved 0.96 Å)", "in the same DFT with Ti₅Si₃ ending in Ti₂Si₂, Ti₂ at 1.6 Å, Ti₂ at 2.1 Å, Si₂ at 2.5 Å, which ranks 0.84 J/m² behind: contact potential −0.63 eV and work of separation 2.86 J/m², with a bare work function of 3.92 eV for Ti₅Si₃ and Si–Pt nearest across (its joined cell's furthest atom, of Pt, moved 0.71 Å)"], "bonding": "shortest distance across 2.40 Å (Ti–Pt, the film's atom first); contacts within 1.17 times their covalent radii and 0.7 Å of both atoms' shortest: Ti–Pt 18.3 per nm² at 2.40–3.07 Å, Si–Pt 1.4 per nm² at 2.48 Å, Ti–Al 15.5 per nm² at 2.60–3.26 Å", "structure": {"cell_A": [[4.869, 0.0, 0.0], [0.0, 14.607, 0.0], [0.0, 0.0, 38.4]], "symbols": "Pt Al Al Pt Pt Al Al Pt Pt Al Al Pt Pt Al Al Pt Pt Al Al Pt Pt Al Al Pt Pt Al Al Pt Pt Al Al Pt Pt Al Al Pt Pt Al Al Pt Pt Al Al Pt Pt Al Al Pt Pt Al Al Pt Pt Al Al Pt Pt Al Al Pt Ti Ti Si Si Ti Ti Ti Ti Si Si Si Si Ti Ti Ti Ti Ti Ti Si Si Ti Ti Ti Ti Si Si Si Si Ti Ti Ti Ti Ti Ti Si Si Ti Ti Ti Ti Si Si Si Si Ti Ti Ti Ti Ti Ti Si Si Ti Ti Ti Ti Si Si Si Si Ti Ti Ti Ti", "substrate_atoms": 60, "positions_from_the_learned_potential_A": [[1.98, 2.85, 7.35], [4.38, 1.97, 7.3], [2.02, 0.45, 8.03], [4.45, 4.41, 8.12], [0.47, 1.95, 9.72], [2.92, 2.9, 9.66], [0.46, 4.39, 10.56], [2.89, 0.46, 10.57], [1.97, 2.9, 12.08], [4.41, 1.98, 12.09], [1.91, 0.49, 12.94], [4.41, 4.4, 13.02], [0.42, 2.02, 14.58], [2.87, 2.95, 14.56], [0.53, 4.38, 15.47], [2.81, 0.54, 15.28], [2.02, 2.98, 17.6], [4.35, 2.1, 17.2], [1.65, 0.46, 17.49], [4.5, 4.63, 17.83], [1.98, 7.72, 7.35], [4.38, 6.84, 7.3], [2.02, 5.32, 8.03], [4.45, 9.28, 8.12], [0.47, 6.82, 9.72], [2.92, 7.77, 9.66], [0.46, 9.26, 10.56], [2.89, 5.33, 10.57], [1.97, 7.77, 12.08], [4.41, 6.85, 12.09], [1.98, 5.32, 13.0], [4.43, 9.27, 12.99], [0.5, 6.84, 14.51], [2.93, 7.75, 14.49], [0.52, 9.27, 15.43], [2.9, 5.33, 15.48], [2.01, 7.86, 16.97], [4.44, 6.97, 16.88], [2.09, 5.58, 18.01], [4.58, 9.27, 18.14], [1.98, 12.59, 7.35], [4.38, 11.71, 7.3], [2.02, 10.19, 8.03], [4.45, 14.15, 8.12], [0.47, 11.69, 9.72], [2.92, 12.64, 9.66], [0.46, 14.13, 10.56], [2.89, 10.2, 10.57], [1.97, 12.64, 12.08], [4.41, 11.71, 12.09], [1.98, 10.2, 12.98], [4.38, 14.14, 12.96], [0.45, 11.67, 14.51], [2.89, 12.64, 14.52], [0.43, 14.11, 15.29], [2.98, 10.19, 15.37], [1.91, 12.61, 16.92], [4.43, 11.66, 17.08], [2.08, 10.26, 17.69], [4.1, 14.19, 17.56], [2.29, 5.82, 30.93], [4.74, 2.0, 30.93], [2.3, 3.18, 31.1], [4.72, 4.64, 31.1], [2.3, 1.2, 29.46], [4.73, 6.62, 29.47], [3.52, 3.91, 28.9], [1.08, 3.91, 28.91], [4.73, 1.67, 28.46], [2.3, 6.15, 28.47], [2.3, 2.48, 27.1], [4.73, 5.34, 27.1], [3.52, 0.26, 26.67], [1.08, 0.26, 26.67], [4.74, 2.98, 26.16], [2.3, 4.83, 26.17], [2.31, 2.16, 24.55], [4.72, 5.66, 24.52], [2.28, 6.82, 24.52], [4.75, 1.02, 24.55], [2.28, 4.84, 22.94], [4.73, 3.01, 22.99], [3.49, 7.57, 22.34], [1.05, 7.58, 22.34], [4.72, 5.31, 21.95], [2.29, 2.51, 22.01], [2.24, 6.1, 20.62], [4.82, 1.71, 20.71], [3.48, 3.87, 20.12], [1.05, 3.87, 20.07], [4.68, 6.62, 19.7], [2.44, 1.25, 19.81], [2.29, 13.13, 30.93], [4.74, 9.3, 30.93], [2.3, 10.49, 31.1], [4.72, 11.94, 31.1], [2.3, 8.5, 29.46], [4.73, 13.92, 29.47], [3.52, 11.21, 28.9], [1.08, 11.21, 28.91], [4.73, 8.97, 28.46], [2.3, 13.45, 28.47], [2.3, 9.79, 27.1], [4.73, 12.64, 27.1], [3.52, 7.56, 26.67], [1.08, 7.56, 26.67], [4.74, 10.29, 26.16], [2.3, 12.14, 26.17], [2.29, 9.51, 24.49], [4.74, 12.92, 24.52], [2.31, 14.08, 24.55], [4.72, 8.33, 24.52], [2.29, 12.12, 22.92], [4.72, 10.28, 22.89], [3.55, 0.26, 22.42], [1.12, 0.23, 22.42], [4.71, 12.59, 21.94], [2.29, 9.83, 21.88], [2.41, 13.45, 20.61], [4.68, 9.01, 20.6], [3.49, 11.25, 19.93], [1.05, 11.26, 20.0], [0.03, 13.99, 19.81], [2.23, 8.42, 19.66]], "relaxed_positions_A": [[1.98, 2.85, 7.35], [4.38, 1.97, 7.3], [2.02, 0.45, 8.03], [4.45, 4.41, 8.12], [0.47, 1.95, 9.72], [2.92, 2.9, 9.66], [0.46, 4.39, 10.56], [2.89, 0.46, 10.57], [1.97, 2.9, 12.08], [4.41, 1.98, 12.09], [1.92, 0.48, 12.94], [4.41, 4.4, 13.0], [0.44, 2.03, 14.55], [2.86, 2.97, 14.58], [0.53, 4.39, 15.47], [2.84, 0.55, 15.27], [2.07, 2.99, 17.63], [4.42, 2.12, 17.13], [1.68, 0.44, 17.48], [4.5, 4.63, 17.85], [1.98, 7.72, 7.35], [4.38, 6.84, 7.3], [2.02, 5.32, 8.03], [4.45, 9.28, 8.12], [0.47, 6.82, 9.72], [2.92, 7.77, 9.66], [0.46, 9.26, 10.56], [2.89, 5.33, 10.57], [1.97, 7.77, 12.08], [4.41, 6.85, 12.09], [1.98, 5.32, 13.0], [4.43, 9.27, 12.99], [0.5, 6.85, 14.5], [2.92, 7.75, 14.52], [0.52, 9.28, 15.46], [2.91, 5.35, 15.49], [2.04, 7.88, 17.03], [4.48, 6.96, 16.9], [2.09, 5.58, 17.99], [4.56, 9.26, 18.16], [1.98, 12.59, 7.35], [4.38, 11.71, 7.3], [2.02, 10.19, 8.03], [4.45, 14.15, 8.12], [0.47, 11.69, 9.72], [2.92, 12.64, 9.66], [0.46, 14.13, 10.56], [2.89, 10.2, 10.57], [1.97, 12.64, 12.08], [4.41, 11.71, 12.09], [1.99, 10.19, 12.98], [4.37, 14.14, 12.93], [0.45, 11.67, 14.5], [2.9, 12.63, 14.51], [0.43, 14.13, 15.27], [3.0, 10.18, 15.4], [1.94, 12.62, 16.86], [4.45, 11.7, 17.14], [2.06, 10.3, 17.73], [4.12, 14.23, 17.56], [2.27, 5.84, 30.98], [4.71, 2.01, 30.98], [2.28, 3.2, 31.15], [4.7, 4.65, 31.15], [2.27, 1.21, 29.52], [4.7, 6.63, 29.52], [3.49, 3.92, 28.96], [1.06, 3.92, 28.96], [4.71, 1.68, 28.52], [2.27, 6.16, 28.52], [2.28, 2.49, 27.15], [4.71, 5.35, 27.15], [3.49, 0.27, 26.72], [1.06, 0.27, 26.72], [4.71, 3.0, 26.22], [2.27, 4.85, 26.22], [2.28, 2.18, 24.58], [4.7, 5.66, 24.56], [2.26, 6.83, 24.57], [4.72, 1.02, 24.59], [2.27, 4.84, 22.99], [4.69, 3.03, 23.04], [3.46, 7.57, 22.37], [1.03, 7.59, 22.37], [4.71, 5.32, 21.98], [2.23, 2.52, 22.03], [2.21, 6.1, 20.66], [4.82, 1.73, 20.75], [3.47, 3.87, 20.16], [1.02, 3.89, 20.06], [4.65, 6.62, 19.72], [2.43, 1.29, 19.82], [2.27, 13.14, 30.98], [4.71, 9.31, 30.98], [2.28, 10.5, 31.15], [4.7, 11.95, 31.15], [2.27, 8.51, 29.52], [4.7, 13.93, 29.52], [3.49, 11.22, 28.96], [1.06, 11.22, 28.96], [4.71, 8.98, 28.52], [2.27, 13.47, 28.52], [2.28, 9.8, 27.15], [4.71, 12.65, 27.15], [3.49, 7.57, 26.72], [1.06, 7.57, 26.72], [4.71, 10.3, 26.22], [2.27, 12.15, 26.22], [2.27, 9.51, 24.53], [4.71, 12.94, 24.57], [2.29, 14.1, 24.59], [4.7, 8.33, 24.56], [2.25, 12.13, 22.98], [4.71, 10.3, 22.95], [3.52, 0.29, 22.44], [1.09, 0.23, 22.45], [4.65, 12.61, 21.98], [2.28, 9.84, 21.93], [2.39, 13.46, 20.65], [4.64, 9.03, 20.62], [3.45, 11.26, 19.96], [1.02, 11.25, 20.07], [-0.0, 13.97, 19.83], [2.2, 8.46, 19.71]], "largest_force_eV_per_A": 0.022}, "run_times": ["structure search with the learned potential PET-MAD and D3 (124 atoms): 270 s on 16 vCPUs (AMD EPYC).", "r²SCAN+rVV10 relaxation of a slab in our DFT code, 7 runs (60 to 124 atoms): 71 to 487 s each on 16 vCPUs (AMD EPYC, Intel Xeon).", "r²SCAN+rVV10 single point of a slab in our DFT code, 7 runs (60 to 124 atoms): 41 to 252 s each on 16 vCPUs (AMD EPYC, Intel Xeon)."]}